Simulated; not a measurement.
{"formula": "Tl2NiTiO6", "space_group": "C2/m", "property": "magnetic ground state among collinear orders", "method": {"name": "r²SCAN+U (U = 2.4 eV on Ni and 1.4 eV on Ti)", "program": "dft", "known_error": "On oxides and halides with a U in our tests, it told rightly whether a magnet has a net moment or is an antiferromagnet in 158 of 184, missed measured ordered moments by 0.3 μB on average, and gave an order to 10 of 11 that really have none. Its competing phases and elements may have used any of our builds. Put on one zero, their energies agreed within 0.13 meV per atom in nine of ten, but about one magnetic run in fifty ended in another state."}, "notes": ["The moments are spins alone, and a site's is that within a sphere whose radius is about 0.4 of its atom's shortest bond.", "A label such as O1 counts that element's sites, in the structure's order.", "The values with spin–orbit coupling rest on a further run, with no atom moved and the spins started along c. All the others leave it out.", "In our tests on oxides of divalent Mn or Ni, the gap in r²SCAN with a U was mostly too narrow, by up to 1.8 eV."], "caution": "Some of these results are doubtful; see the notes after them.", "values": {"magnetic_order": "antiferromagnetic", "kind_of_order_is_decided_in_this_method": true, "net_moment_μB_per_formula_unit": 0.0, "site_moments_μB": {"Ni": [1.69, -1.69], "O1": [0.03, -0.03]}, "with_spin_orbit": {"sizes_of_spin_moments_μB": {"Ni": 1.69}}, "without_it_on_the_same_k_points": {"sizes_of_spin_moments_μB": {"Ni": 1.69}}, "list_of_orders": [{"order": "the ground state's order (spins opposed in all of the Ni–Ni pairs at 5.32 Å, half at 5.49 Å and none at 5.53 Å)", "energy_meV_per_magnetic_atom": -4.1}, {"order": "spins opposed in none of the Ni–Ni pairs at 5.32 Å, half at 5.49 Å and all at 5.53 Å", "energy_meV_per_magnetic_atom": -3.5}, {"order": "spins opposed in none of the Ni–Ni pairs at 5.32 Å, all at 5.49 Å and none at 5.53 Å", "energy_meV_per_magnetic_atom": -1.0}, {"order": "spins opposed in all of the Ni–Ni pairs at 5.32 Å, half at 5.49 Å and all at 5.53 Å", "energy_meV_per_magnetic_atom": -0.5}, {"order": "parallel spins", "energy_meV_per_magnetic_atom": 0}]}, "structure": {"cell": {"a": 9.496, "b": 5.526, "c": 5.32, "beta": 124.05}, "sites": [["Tl", "4i", 0.2474, 0, 0.7214], ["Ni", "2a", 0, 0, 0], ["Ti", "2d", 0, 0.5, 0.5], ["O", "4i", 0.2616, 0, 0.13], ["O", "8j", 0.0696, 0.2528, 0.326]], "relaxed_in": "r²SCAN+U (U = 2.4 eV on Ni and 1.4 eV on Ti)", "starting_structure": "a calculated one from the Alexandria database"}, "ground_state": {"method": "r²SCAN+U", "program": "dft", "energy_above_hull_meV_per_atom": 64}, "notes_on_the_results": {"notes": ["By their coarse meshes of k-points, the list's energies can be several meV off.", "The crystal's relaxation began in space group C2 with 10 atoms in the primitive cell, and ended within 0.03 Å of the higher symmetry of space group C2/m.", "Spins are opposed in all of the Ni–Ni pairs at 5.32 Å and in half at 5.49 Å.", "This is the lowest state found from seven collinear starts. The list's distances and energies, per Ni, are from rougher runs with fewer k-points, on the structure relaxed from parallel spins. With the two compared states relaxed and with the full k-points, this state lies 4.1 meV per Ni below parallel spins. The list leaves out the state without moments, which lies at +2119."]}}